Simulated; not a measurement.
{"formula": "Sc4Mg3Ag2", "space_group": "C2/m", "property": "Bader charges", "method": {"name": "r²SCAN, with Bader's analysis of the density", "program": "our DFT code", "known_error": "In our tests on over 100 crystals, our DFT code's and VASP's mean charges of an element differed by 0.01 e in the median, and by about 0.3 e at most, in perchlorates, where our DFT code's match a calculation with all the electrons."}, "notes": ["Sites are numbered by element in the order of the structure's list, and are given only where an element's atoms differ by 0.05 e or more.", "A Bader charge is not an oxidation state: in a salt it's usually smaller, and in an alloy it also counts how the atoms share the space.", "Our own script averages the atoms' charges, and gives any maximum of the density on a bond between two like atoms of a non-metal or metalloid to those atoms.", "Electrons between the atoms, as in an electride, count as an atom's unless the density has a maximum there."], "caution": "Some of these results are doubtful; see the notes after them.", "structure": {"cell": {"a": 11.479, "b": 3.237, "c": 11.077, "beta": 107.49}, "sites": [["Sc", "4i", 0.012, 0, 0.3524], ["Sc", "4i", 0.319, 0, 0.1254], ["Mg", "2a", 0, 0, 0], ["Mg", "4i", 0.2979, 0, 0.4039], ["Ag", "4i", 0.3643, 0, 0.799]], "relaxed_in": "r²SCAN", "starting_structure": "a calculated one from the Alexandria database"}, "values": {"mean_charges_e": {"Sc": null, "Mg": 0.76, "Ag": -2.17}, "charges_of_unlike_sites_e": {"Mg1": 1.38, "Mg2": 0.44}, "mean_basin_volumes_Å3": {"Sc": 19.4, "Mg": 13.9, "Ag": 35.3}, "electrons_outside_the_atoms_per_formula_unit": null}, "ground_state": {"method": "r²SCAN", "program": "our DFT code", "energy_above_hull_meV_per_atom": 98, "magnetic_order": "antiferromagnetic"}, "notes_on_the_results": {"notes": ["The density has maxima away from the nuclei, whose 0.76 electrons per formula unit belong to no atom.", "Some are so faint that a small change of the density could remove them. Sc has +0.71 e with them and about +0.56 without, so its charge is not settled.", "The basins leave out 3% of the cell, where the density is under 0.001 electrons per bohr³ or belongs to no atom.", "The remaining notes are on the crystal's structure and ground state.", "DFT often gives a metal weak moments that the real one lacks, so this one's may not be real."]}, "run_times": {"this_property": ["Our DFT code, r²SCAN single point with Bader charges (18 atoms, 320 k-points, spin-polarised): 99 s on 16 vCPUs (AMD EPYC)."]}}